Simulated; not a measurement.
{"formula": "BaTm2S4", "space_group": "Pnma", "property": "orbital make-up of the electronic states", "method": {"name": "r²SCAN+rVV10, with Löwdin's projections of the states", "program": "our DFT code", "known_error": "In our tests on 61 crystals, our DFT code and VASP agreed within 0.05 eV on a centre and 1 point on a share nine times in ten, but another choice of orbitals often changes a share by 10 to 60% of itself, and typically moves a centre by 0.1 eV, or by 0.3 for an early metal's d and 0.7 for a metal's p."}, "notes": ["Our DFT code projects the states on free atoms' orbitals, made orthogonal by Löwdin's method, and our own script averages over energy, so counts and shares are approximate.", "A shell's centre is the mean energy of the middle 80% of its filled states, over all its element's atoms, and its marks are the means around their 10% and 90% points. Its count includes its share of the bonds, so a formally empty shell has one too.", "Energies are from the valence-band top, and states are counted down to −17 eV. A shell may have gaps between its marks, so its centre is a mean and needn't be a level. Weight in a distant band can pull a mark far out, and the centre too.", "The shares of the highest filled and the lowest empty state are means over any states that are degenerate with them. Those within 0.3 eV can differ, since a flatter band nearby can outweigh that state.", "The rest of the states lies in shells that aren't named, such as most elements' outer s, or in no orbital, as between the atoms. Most metals' empty p shells aren't projected on, so their neighbours' counts and shares take in part of that weight.", "The empty d shell of Ba is projected on for the shares, and not for the counts.", "The d shells of Ba and Tm are wide enough to take in part of the neighbours' states, so their weight in the filled states can be too high.", "These states are calculated without spin–orbit coupling, which would split Ba 5p.", "The remaining notes are on the crystal's structure and ground state.", "Tm is calculated as trivalent, with its 4f electrons held in the core, so their moment and levels are left out. Its PAW file is pslibrary's, regenerated with an added f projector that was set by agreement with VASP.", "Tm's empty 4f level may really lie below the conduction band, and narrow the gap.", "The gap in r²SCAN+rVV10 is usually too narrow, unless a real 4f level lies inside it."], "values": {"filled_shells": {"Ba 5p": {"electrons_per_atom": 6.0, "centre_eV": -11.92, "lower_mark_eV": -12.8, "upper_mark_eV": -10.8}, "Tm 5d": {"electrons_per_atom": 1.8, "centre_eV": null, "lower_mark_eV": null, "upper_mark_eV": -1.2}, "S 3p": {"electrons_per_atom": 4.9, "centre_eV": -1.79, "lower_mark_eV": -3.1, "upper_mark_eV": -0.7}}, "shares_within_0.3_eV_of_the_valence_band_top_percent": {"S 3p": 94, "Tm 5d": 3, "Ba 5d": 1, "the rest": 2}, "shares_within_0.3_eV_of_the_conduction_band_bottom_percent": {"Tm 5d": 49, "Ba 5d": 37, "S 3p": 4, "the rest": 9}, "shares_of_the_highest_filled_state_percent": {"S 3p": 96, "Tm 5d": 2, "the rest": 2}, "shares_of_the_lowest_empty_state_percent": {"Tm 5d": 50, "Ba 5d": 38, "S 3p": 2, "the rest": 9}}, "structure": {"cell": {"a": 12.129, "b": 3.967, "c": 14.312}, "sites": [["Ba", "4c", 0.2415, 0.25, 0.1628], ["Tm", "4c", 0.0655, 0.25, 0.3916], ["Tm", "4c", 0.079, 0.25, 0.899], ["S", "4c", 0.0819, 0.25, 0.5764], ["S", "4c", 0.2933, 0.25, 0.8405], ["S", "4c", 0.3771, 0.25, 0.5232], ["S", "4c", 0.4768, 0.25, 0.283]], "relaxed_in": "r²SCAN+rVV10", "starting_structure": "a calculated one from the Materials Project"}, "ground_state": {"method": "r²SCAN+rVV10", "program": "our DFT code", "energy_above_hull_meV_per_atom": 0, "magnetic_order_without_4f_moments": "none"}, "notes_on_the_results": {"notes": ["Part of Tm 5d lies far down, among the s bands, which pull its lower mark down to −11.5 eV, and can pull its centre too, which comes out at −3.46 eV, so neither is given as a value.", "The highest energy at which Ba 5p holds most of the states is −11.66 eV, with no empty range between that and the next filled states."]}, "run_times": {"this_property": ["Our DFT code, r²SCAN+rVV10 single point with density of states, 2 runs (28 atoms, 63 k-points, 280-point k-mesh for the density of states): 84 to 92 s each on 16 vCPUs (AMD EPYC).", "Of these, the runs added for the analysis of the shells (methods run: r²SCAN+rVV10) used 25 vCPU-minutes.", "Of these, the runs added for the analysis of the band edges (methods run: r²SCAN+rVV10) used 22 vCPU-minutes.", "A calculation may also rest on runs that weren't added for it."]}}